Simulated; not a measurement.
{"formula": "Sr3Ca2(PO4)3F", "space_group": "P1", "property": "surface energy and band edges", "of": {"face": "(1 0 -1)", "terminations": ["O (out of 3 O), with Ca (out of SrCa) at 0.47 Å and O at 0.91 Å beneath it as cut", "O, with Sr (out of SrCa) at 0.25 Å, 2 O (out of 3 O) at 0.76 Å and P at 1.17 Å beneath it as cut"]}, "method": {"name": "r²SCAN on a slab", "program": "dft"}, "notes": ["The cut isn't flat, but goes round some atoms.", "The cut breaks 9.6 Sr–O (2.46 to 3.07 Å), 6.7 Ca–O (2.35 to 2.75 Å), 1.0 Ca–F (2.31 Å) and 1.0 Sr–F (2.39 Å) bonds per nm², for the two new faces together.", "The slab's two sides differ, so its energy and stress are their means, and any pair of numbers is in the order of the terminations.", "The slab is bare and stoichiometric. A learned potential (PET-OMat) chose its cut.", "The remaining notes are on the crystal's structure and ground state.", "The gap in r²SCAN is typically 20 to 30% too narrow, by our tests."], "caution": "Some of these results are doubtful; see the notes after them.", "values": {"mean_surface_energy_J_per_m2": null, "ionisation_energy_eV": null, "electron_affinity_eV": null}, "structure": {"cell": {"a": 7.127, "b": 9.553, "c": 9.577, "alpha": 119.84, "beta": 90.12, "gamma": 90.12}, "sites": [["Sr", "1a", 0, 0, 0], ["Sr", "1a", -0.002, 0.7781, 0.2656], ["Sr", "1a", 0.2501, 0.3508, 0.92], ["Sr", "1a", 0.4962, 0.0334, 0.4917], ["Sr", "1a", 0.7506, 0.6848, 0.5826], ["Sr", "1a", 1.0061, 0.2757, 0.4914], ["Ca", "1a", 0.2522, 0.6954, 0.5829], ["Ca", "1a", 0.5054, 0.2616, 0.2432], ["Ca", "1a", 0.5008, 0.7635, 0.994], ["Ca", "1a", 0.7469, 0.3535, 0.9189], ["P", "1a", -0.0004, 0.0522, 0.6542], ["P", "1a", 0.005, 0.6193, 0.8806], ["P", "1a", 0.0064, 0.3863, 0.2226], ["P", "1a", 0.5064, 0.4157, 0.6178], ["P", "1a", 0.504, 0.9861, 0.8508], ["P", "1a", 0.5019, 0.6465, 0.2801], ["O", "1a", 0.0198, 0.6769, 0.7566], ["O", "1a", 0.0149, 0.869, 0.5892], ["O", "1a", 0.0248, 0.5103, 0.4036], ["O", "1a", 0.1804, 0.1174, 0.6188], ["O", "1a", 0.1857, 0.2828, 0.1603], ["O", "1a", 0.1832, 0.6658, 0.9867], ["O", "1a", 0.3284, 0.7566, 0.33], ["O", "1a", 0.3489, 0.3248, 0.4947], ["O", "1a", 0.3318, 0.9356, 0.9125], ["O", "1a", 0.4872, 0.9054, 0.6659], ["O", "1a", 0.471, 0.5995, 0.7086], ["O", "1a", 0.4881, 0.5436, 0.3636], ["O", "1a", 0.519, 0.1717, 0.9325], ["O", "1a", 0.5203, 0.3526, 0.7376], ["O", "1a", 0.5144, 0.5408, 0.0955], ["O", "1a", 0.6864, 0.3828, 0.5182], ["O", "1a", 0.6777, 0.9141, 0.8879], ["O", "1a", 0.6766, 0.7552, 0.3469], ["O", "1a", 0.8352, 0.0873, 0.572], ["O", "1a", 0.8383, 0.2729, 0.1941], ["O", "1a", 0.8341, 0.6983, 0.9914], ["O", "1a", 0.9708, 0.1429, 0.8384], ["O", "1a", 0.9821, 0.434, 0.7945], ["O", "1a", 0.9772, 0.4742, 0.1255], ["F", "1a", 0.0531, 0.0189, 0.256], ["F", "1a", 0.5343, 0.0112, 0.2254]], "relaxed_in": "r²SCAN", "starting_structure": "a calculated one from the Materials Project", "slab": {"atoms": 126, "thickness_A": 16.3, "surface_cell": {"a": 9.55, "b": 11.92, "gamma": 66.4}}}, "ground_state": {"method": "r²SCAN", "program": "dft", "energy_above_hull_meV_per_atom": 4, "magnetic_order": "none"}, "notes_on_the_results": {"notes": ["As cut, the slab has an electric field inside, from a polar cut or from charge that passes between its sides, and it wasn't relaxed. Another termination of this face needn't have one. Such a field tilts a slab's levels, and makes its energy depend on its thickness. So its figures are unreliable, and none is given as a value."], "on_the_method": {"known_error": "None applies, since it gives no value."}}, "run_times": {"this_property": ["The learned potential PET-OMat, first guess at the structure, which DFT may not use (42 atoms): 21 s on 4 vCPUs (AMD EPYC).", "The learned potential PET-OMat, screening and relaxations of candidate slabs, 6 runs (at most 128 atoms): from 2.7 min (1 face) to 11 min (12 faces) on 16 vCPUs (AMD EPYC), summing to 28 min.", "r²SCAN single point, 12 runs: from 25 s (42 atoms, 3×3×3 k-mesh) to 3.0 min (126 atoms, 9 k-points, cell with vacuum) on 16 vCPUs, summing to 15 min.", "r²SCAN single point with band energies, 2 runs (42 atoms, bands at 1 k-point): 16 s (12 k-points) and 19 s (18 k-points) on 16 vCPUs (Intel Xeon).", "HSE06 single point (42 atoms, 12 k-points): 27 s on 16 vCPUs (AMD EPYC).", "Together these used 12 vCPU-hours.", "These runs were for 6 cuts of its faces together."]}}